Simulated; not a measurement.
{"formula": "Ba2Rh3IrSb4", "space_group": "P-4m2", "property": "orbital make-up of the electronic states", "method": {"name": "r²SCAN, with Löwdin's projections of the states", "program": "our DFT code", "known_error": "In our tests on 61 crystals, our DFT code and VASP agreed within 0.05 eV on a centre and 1 point on a share nine times in ten, but another choice of orbitals often changes a share by 10 to 60% of itself, and typically moves a centre by 0.1 eV, or by 0.3 for an early metal's d and 0.7 for a metal's p."}, "notes": ["Our DFT code projects the states on free atoms' orbitals, made orthogonal by Löwdin's method, and our own script averages over energy, so counts and shares are approximate.", "A shell's centre is the mean energy of the middle 80% of its filled states, over all its element's atoms, and its marks are the means around their 10% and 90% points. Its count includes its share of the bonds, so a formally empty shell has one too.", "Energies are from the Fermi level, and states are counted down to −12 eV, or −17 for Ba 5p, Sb 5s and Sb 5p. A shell may have gaps between its marks, so its centre is a mean and needn't be a level. Weight in a distant band can pull a mark far out, and the centre too.", "Densities of states are of both spins, and are converged to about 5%, except beside narrow peaks and in dips. Those at the Fermi level are averaged over about 0.1 eV, so beside a steep edge they take in its tail.", "The rest of the states lies in shells that aren't named, such as most elements' outer s, or in no orbital, as between the atoms. Most metals' empty p shells aren't projected on, so their neighbours' counts and shares take in part of that weight.", "The empty d shell of Ba is projected on for the shares, and not for the counts.", "The d shell of Ba is wide enough to take in part of the neighbours' states, so its weight at the Fermi level can be too high.", "These states are calculated without spin–orbit coupling, which would split Ba 5p, Ir 5d and Sb 5p."], "caution": "The crystal's structure or ground state is in some doubt; see the notes after the results.", "structure": {"cell": {"a": 4.65, "c": 10.721}, "sites": [["Ba", "2g", 0, 0.5, 0.251], ["Rh", "1a", 0, 0, 0], ["Rh", "2g", 0, 0.5, 0.6197], ["Ir", "1b", 0.5, 0.5, 0], ["Sb", "1c", 0.5, 0.5, 0.5], ["Sb", "1d", 0, 0, 0.5], ["Sb", "2g", 0, 0.5, 0.8746]], "relaxed_in": "r²SCAN", "starting_structure": "a calculated one from the Alexandria database"}, "values": {"filled_shells": {"Ba 5p": {"electrons_per_atom": 6.0, "centre_eV": -13.31, "lower_mark_eV": -13.5, "upper_mark_eV": -12.0}, "Rh 4d": {"electrons_per_atom": 8.6, "centre_eV": -2.41, "lower_mark_eV": -4.3, "upper_mark_eV": -1.0}, "Ir 5d": {"electrons_per_atom": 8.3, "centre_eV": -2.68, "lower_mark_eV": -4.5, "upper_mark_eV": -1.1}, "Sb 5s": {"electrons_per_atom": 1.6, "centre_eV": -9.92, "lower_mark_eV": -11.3, "upper_mark_eV": -5.3}, "Sb 5p": {"electrons_per_atom": 3.5, "centre_eV": -3.6, "lower_mark_eV": -6.0, "upper_mark_eV": -0.7}}, "states_at_the_fermi_level_per_eV_per_atom": 0.5, "mean_states_per_eV_per_atom_in_ranges_from_the_fermi_level": {"−1.5 to 0 eV": 0.65, "−0.3 to 0 eV": 0.53, "0 to 0.3 eV": 0.6, "0 to 1.5 eV": 0.46}, "shares_at_the_fermi_level_percent": {"Rh 4d": 32, "Sb 5p": 28, "Ba 5d": 16, "Ir 5d": 15, "Sb 5s": 2, "the rest": 6}, "states_at_the_fermi_level_per_eV_per_atom_of_its_element": {"Ba 5d": 0.4, "Rh 4d": 0.53, "Ir 5d": 0.73, "Sb 5s": 0.031, "Sb 5p": 0.35}}, "ground_state": {"method": "r²SCAN", "program": "our DFT code", "energy_above_hull_meV_per_atom": 48, "magnetic_order": "antiferromagnetic", "kind_of_order_is_decided_in_this_method": false}, "notes_on_the_results": {"notes": ["Within 1.5 eV of the Fermi level the density of states, per eV and atom and averaged over about 0.1 eV, is highest (0.84) at −1.25 eV. Within 1.5 eV of the Fermi level it is lowest (0.29) at +1.20 eV.", "The remaining notes are on the crystal's structure and ground state.", "The magnetic order is undecided, since the lowest states are too close to rank with confidence. DFT often gives a metal weak moments that the real one lacks, so this one's may not be real.", "Spin–orbit coupling takes the ground state's density of states at the Fermi level from 0.50 to 0.61 per eV per atom.", "The moments vanish in a run with spin–orbit coupling, so the magnetic order that is given may exist only without it."]}, "run_times": {"this_property": ["Our DFT code, r²SCAN single point with density of states, 2 runs (20 atoms, 192 k-points, 588-point k-mesh for the density of states, spin-polarised): 2.6 to 2.7 min each on 16 vCPUs (AMD EPYC).", "Of these, the runs added for the analysis of the shells (methods run: r²SCAN) used 41 vCPU-minutes.", "Of these, the runs added for the analysis of the Fermi level (methods run: r²SCAN) used 43 vCPU-minutes.", "A calculation may also rest on runs that weren't added for it."]}}